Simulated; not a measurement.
{"material": "amorphous Si₂N₂O", "defect": "interstitial Fe", "method": "These results are calculated by density functional theory, in the hybrid HSE06 unless a key names another functional. The film is modelled by 6 periodic cells, with no surface, which were chosen from 32 for a low energy, a wide gap and few dangling bonds. First the learned potential PET-MAD-S 1.6 quenched 1 from the melt at about 60 K/ps, with springs to keep hot anions from pairing; learned NEP potentials quenched 5 from the melt at about 4 K/ps and a chosen density, with springs against gas molecules, and the learned PET-MAD-S 1.6 annealed those. r²SCAN then aged each by keeping whichever of over 100 local disturbances lowered it, and r²SCAN+rVV10 relaxed it to zero stress. Plain r²SCAN then relaxed its atoms once more. Each site is a random hollow of a cell. The film only relaxes about the defect, and isn't melted or annealed with it, so an impurity that was there during growth may be bonded otherwise. The search can move the defect by a bond or more, and to another place at each charge. Our plane-wave PAW DFT code relaxed each charge at fixed volume and spin, first in r²SCAN (500 eV) from distorted starts and from the neighbouring charges' structures, and then in HSE06 (450 eV) from the best of those, at the k-point (¼, ¼, ¼), with Γ too for the band edges. Spin–orbit coupling and zero-point motion are left out. Charged cells have Kumagai and Oba's correction, and vertical levels that of Gake et al., both in our own code, with the film's dielectric constants from perturbation theory in r²SCAN, at Γ in one to three of its cells.", "known_error": "In our tests, mostly on vacancies, H and main-group guests in oxides and nitrides, a site's thermodynamic level in HSE06 moved by 0.05 eV in VASP at the same structures (root mean square), by 0.2 in a cell four times as large, and by 0.2 with 60% more starts, which moved a mean of six sites by 0.1. Most hardly moved, and a few by 1 eV or more. Those starts moved HSE06's vertical levels by 0.4 eV, and formation energies in both HSE06 and r²SCAN by 0.2, apart from two sites in Si₃N₄. Where we compared them, HSE06's gaps of such cells lay from about 1.5 eV under measured ones (SiO₂ and AlN) to about 1 over (Nb₂O₅), so whether a level near an edge is in a real film's gap isn't settled.", "check_against_measurements": "We found no measured level of an identified defect in an amorphous nitride. In HSE06, eleven vertical levels in amorphous oxides were 0.9 eV from measured absorption, photoemission and detrapping energies (root mean square), which misses our bar of 0.6, though an absorption also has the attraction that these leave out. The error in a change was 1.2 eV, against 2.1 for predicting none. HSE06's thermodynamic levels in two silicate glasses failed against redox potentials in melts: under 80% of pairs were in order, and changes were worse than predicting none. A melt compensates each charge and these cells don't, and the errors follow the defect's charge, by about 1 eV for each unit.", "definitions": "A level is the Fermi level at which two relaxed charges are equal in energy, whatever barrier lies between them. A vertical level keeps the atoms of its first charge, and has no attraction between electron and hole. Each method's edges are its own highest filled and lowest empty levels of the same cell with nothing added. They can be tail states, and they and the film's own traps can lie on the miscoordinated atoms that a fast quench leaves. U is the level at which a charge gains an electron less that at which it loses one. It is given only at sites where every carrier is on or beside the defect, and the spin on the Fe changes in both steps with no bond between anions made or broken, so its mean needn't be the difference of the mean levels. A carrier counts as spread if under about half of it lies in a sphere of 15 atoms' volume. So small a cell can't hold a shallow, hydrogen-like state. A state with no unpaired electron is spin-restricted. Each method has its own state of each charge, which is the lowest that it found, except that one with a spread carrier has to be 0.7 eV lower to count, and one with a carrier trapped elsewhere 0.5 eV. Charges that weren't tried can be lower, as the film itself can trap further carriers. A bond is any contact within 0.45 Å of the covalent radii's sum that no third atom bridges at over 80°. Formation energies have the Fermi level at the method's own valence edge, and exchange atoms with bcc Fe. They leave out what the glass itself gained, where undoing the defect shows a gain. If the Fe held all the change, its formal valence would be the charge. An atom's spin or share is that in its Voronoi cell.", "charges_tried": ["+2", "+1", "0"], "charges_left_out_as_too_large_for_the_cell": ["+4", "+3"], "site": "4 of 6", "place_angstrom": [8.87, 1.73, 9.61], "the_host_cells_atoms_by_number_of_bonds_in_r2scan": {"N": {"2": 1, "3": 42, "4": 1}, "O": {"2": 21, "3": 1}, "Si": {"4": 43, "5": 1}}, "structure_before_relaxing_made_from_the_r2scan_host": {"lattice_angstrom": [[10.914, -0.054, 0.13], [-0.053, 10.966, 0.241], [0.13, 0.241, 10.804]], "positions_angstrom": {"N1": [7.07, 7.89, 7.65], "N2": [8.35, 8.56, 3.06], "N3": [9.15, 5.31, 3.82], "N4": [4.66, 2.95, 1.29], "N5": [0.16, 7.31, 9.92], "N6": [0.18, 7.77, 3.77], "N7": [9.4, 1.36, 2.13], "N8": [4.72, 7.59, 9.45], "N9": [7.15, 4.11, 5.3], "N10": [1.96, 6.48, 0.44], "N11": [10.13, 6.5, 1.86], "N12": [2.48, 6.41, 8.42], "N13": [0.32, 10.53, 9.38], "N14": [7.04, 9.57, 5.29], "N15": [10.69, 0.41, 7.08], "N16": [4.58, 2.88, 9.33], "N17": [0.65, 8.8, 1.21], "N18": [1.11, 5.06, 3.79], "N19": [4.57, 0.67, 7.57], "N20": [6.7, 1.43, 5.86], "N21": [6.26, 9.37, 9.93], "N22": [10.74, 10.15, 3.73], "N23": [9.74, 8.45, 8.15], "N24": [2.72, 9.41, 2.91], "N25": [6.81, 4.29, 10.28], "N26": [9.08, 0.67, 4.9], "N27": [0.22, 2.04, 4.36], "N28": [8.83, 8.58, 10.92], "N29": [4.14, 2.86, 6.56], "N30": [2.09, 1.67, 8.58], "N31": [4.63, 4.91, 4.65], "N32": [6.81, 4.12, 2.55], "N33": [9.22, 5.74, 6.67], "N34": [9.28, 2.9, 6.58], "N35": [4.42, 7.42, 1.33], "N36": [1.86, 0.17, 0.3], "N37": [9.03, 4.03, 0.93], "N38": [4.16, 11.0, 5.42], "N39": [3.83, 0.69, 2.48], "N40": [4.1, 5.25, 10.42], "N41": [7.07, 0.14, 3.15], "N42": [5.15, 9.08, 3.41], "N43": [2.75, 3.19, 3.56], "N44": [4.99, 5.14, 7.8], "O45": [4.12, 9.87, 0.55], "O46": [9.26, 8.27, 5.68], "O47": [2.71, 5.19, 6.16], "O48": [7.08, 1.91, 0.96], "O49": [8.5, 10.62, 9.13], "O50": [2.2, 10.32, 7.25], "O51": [0.53, 4.55, 7.42], "O52": [0.39, 3.21, 2.02], "O53": [0.66, 7.03, 6.59], "O54": [3.16, 6.91, 3.8], "O55": [2.4, 3.08, 10.89], "O56": [7.64, 10.5, 0.95], "O57": [7.62, 6.35, 1.67], "O58": [9.33, 3.99, 8.99], "O59": [6.92, 3.19, 7.84], "O60": [5.27, 2.46, 3.88], "O61": [7.24, 6.82, 5.12], "O62": [8.61, 6.26, 9.69], "O63": [4.64, 9.01, 7.33], "O64": [10.91, 2.27, 10.65], "O65": [2.31, 8.95, 9.78], "O66": [3.49, 5.1, 2.18], "Si67": [10.14, 1.57, 5.9], "Si68": [4.92, 8.69, 10.79], "Si69": [10.18, 0.81, 3.57], "Si70": [3.12, 10.66, 1.51], "Si71": [9.83, 4.28, 7.47], "Si72": [10.1, 2.67, 1.21], "Si73": [4.06, 10.4, 3.85], "Si74": [8.49, 4.71, 10.17], "Si75": [4.24, 4.56, 6.29], "Si76": [7.34, 8.14, 6.09], "Si77": [5.95, 3.99, 4.05], "Si78": [0.45, 7.12, 0.78], "Si79": [3.76, 2.05, 8.1], "Si80": [3.02, 5.13, 3.75], "Si81": [7.46, 0.29, 4.84], "Si82": [9.49, 7.61, 9.65], "Si83": [1.08, 3.31, 3.5], "Si84": [1.27, 9.93, 10.63], "Si85": [4.96, 1.43, 6.0], "Si86": [6.85, 9.4, 3.58], "Si87": [3.91, 3.59, 10.72], "Si88": [3.82, 10.33, 7.02], "Si89": [7.53, 2.85, 6.39], "Si90": [4.01, 2.37, 2.79], "Si91": [1.83, 7.37, 9.63], "Si92": [4.12, 6.09, 8.93], "Si93": [8.19, 5.49, 5.26], "Si94": [9.91, 10.19, 8.44], "Si95": [7.82, 0.76, 1.75], "Si96": [9.74, 8.76, 4.12], "Si97": [0.96, 9.08, 2.88], "Si98": [5.79, 8.5, 8.45], "Si99": [8.3, 4.97, 2.28], "Si100": [8.69, 7.56, 1.66], "Si101": [5.88, 3.93, 8.82], "Si102": [3.5, 6.02, 0.91], "Si103": [1.57, 5.78, 7.13], "Si104": [6.31, 3.32, 1.07], "Si105": [1.55, 1.88, 10.25], "Si106": [3.93, 7.98, 2.88], "Si107": [10.0, 7.32, 6.88], "Si108": [7.79, 9.88, 10.4], "Si109": [1.26, 0.34, 7.84], "Si110": [10.73, 6.05, 3.49], "Fe111": [8.87, 1.73, 9.61]}}, "gap_in_hse06_ev": 4.78, "gap_in_r2scan_ev": 3.81, "levels": [{"charges": "+2/+1", "above_valence_edge_in_hse06_ev": 1.84, "below_conduction_edge_in_hse06_ev": 2.94, "above_valence_edge_in_r2scan_ev": 1.02}, {"charges": "+1/0", "above_valence_edge_in_hse06_ev": 3.18, "below_conduction_edge_in_hse06_ev": 1.6, "above_valence_edge_in_r2scan_ev": 2.51}], "vertical_levels": [{"from_charge": "+2", "to_charge": "+1", "above_valence_edge_in_hse06_ev": 2.63, "below_conduction_edge_in_hse06_ev": 2.15}, {"from_charge": "+1", "to_charge": "+2", "above_valence_edge_in_hse06_ev": 1.05, "below_conduction_edge_in_hse06_ev": 3.72}, {"from_charge": "0", "to_charge": "+1", "above_valence_edge_in_hse06_ev": 1.14, "below_conduction_edge_in_hse06_ev": 3.64}], "u_by_charge_in_hse06_ev": {"+1": 1.34}, "states_in_hse06": [{"charge": "+2", "unpaired_electrons": 4, "carriers": "on or beside the defect", "lowest_of_the_charges_tried_at_fermi_levels": "below 1.84 eV", "formation_energy_in_r2scan_ev": 0.3, "correction_included_in_hse06_ev": 1.57, "bonds_of_the_added_Fe": "O at 2.08, O at 2.18, O at 2.23, N at 2.37, N at 2.40 Å", "atoms_with_most_spin": [{"atom": "Fe111", "spin": 3.74}], "other_minima": [{"uncorrected_energy_over_this_in_hse06_ev": 0.07, "unpaired_electrons": 4}], "unpaired_electrons_tried_in_either_method": [0, 2, 4], "starts": {"HSE06": 2, "r²SCAN": 13}, "largest_force_ev_per_angstrom": 0.015, "relaxed_positions_of_atoms_that_moved_over_0.15_angstrom": {"N15": [10.64, 0.53, 7.21], "N34": [9.26, 2.84, 6.72], "O49": [8.6, 10.74, 9.19], "O62": [8.71, 6.19, 9.61], "Fe111": [9.56, 1.82, 8.87]}}, {"charge": "+1", "unpaired_electrons": 3, "carriers": "on or beside the defect", "lowest_of_the_charges_tried_at_fermi_levels": "above 1.84 eV and below 3.18 eV", "formation_energy_in_r2scan_ev": 1.32, "correction_included_in_hse06_ev": 0.49, "bonds_of_the_added_Fe": "O at 2.12, O at 2.21, O at 2.22 Å", "atoms_with_most_spin": [{"atom": "Fe111", "spin": 2.95}], "other_minima": [{"uncorrected_energy_over_this_in_hse06_ev": 0.05, "unpaired_electrons": 3}], "unpaired_electrons_tried_in_either_method": [1, 3, 5], "starts": {"HSE06": 2, "r²SCAN": 15}, "largest_force_ev_per_angstrom": 0.016, "relaxed_positions_of_atoms_that_moved_over_0.15_angstrom": {"Fe111": [8.46, 1.85, 8.81]}}, {"charge": "0", "unpaired_electrons": 4, "carriers": "on or beside the defect", "lowest_of_the_charges_tried_at_fermi_levels": "above 3.18 eV", "formation_energy_in_r2scan_ev": 3.83, "bonds_of_the_added_Fe": "N at 2.02, O at 2.26, N at 2.36, O at 2.37, Si at 2.53 Å", "atoms_with_most_spin": [{"atom": "Fe111", "spin": 3.54}, {"atom": "Si94", "spin": 0.15, "from_the_added_atom_angstrom": 2.5, "bonds": "O at 1.70, N at 1.79, N at 1.88, Fe at 2.53 Å"}], "unpaired_electrons_tried_in_either_method": [0, 2, 4], "starts": {"HSE06": 1, "r²SCAN": 22}, "largest_force_ev_per_angstrom": 0.028, "relaxed_positions_of_atoms_that_moved_over_0.15_angstrom": {"N13": [0.23, 10.65, 9.21], "N15": [11.25, 1.44, 7.06], "N23": [9.64, 8.3, 8.23], "N27": [0.18, 2.15, 4.14], "N30": [2.29, 1.58, 8.72], "O49": [8.52, 10.62, 9.4], "O52": [0.43, 3.25, 1.86], "O56": [7.51, 10.36, 1.1], "O58": [9.3, 3.83, 8.99], "O65": [2.17, 9.01, 9.7], "Si67": [10.28, 1.81, 5.78], "Si83": [1.1, 3.36, 3.35], "Si84": [1.14, 9.99, 10.55], "Si94": [9.68, 10.09, 8.28], "Si108": [7.74, 9.78, 10.53], "Si109": [1.33, 0.48, 7.77], "Fe111": [9.97, 1.58, 8.62]}}]}